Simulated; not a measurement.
{"formula": "K2NiS2", "space_group": "Immm", "property": "band gap", "method": {"name": "HSE06, without phonons or spin–orbit coupling, but for the values that name the coupling", "program": "dft", "known_error": "In our tests on eight compounds of Cr, Fe, Co or Ni without moments, HSE06's gap was always wider than the measured one, by 0.5 to 2.3 eV, about as much as it lay above plain r²SCAN's."}, "notes": ["HSE06's band edges were sought on its k-mesh, at points where the ground state's bands lie at or near their edges, and where its own levels pointed to a narrower gap. So a place that symmetry doesn't fix is usually taken from those bands, and is only rough.", "Coordinates of k are in the reciprocal axes of the conventional cell."], "values": {"band_gap_eV": 2.59, "gap_type": "indirect", "valence_top_at": "Γ", "conduction_bottom_at": "near k = (0.26, 0.51, 0)", "least_direct_gap_eV": 3.05, "least_direct_gap_at": "near k = (0.23, 0.5, 0)", "band_gap_with_spin_orbit_eV": 2.59}, "structure": {"cell": {"a": 3.411, "b": 7.076, "c": 9.379}, "sites": [["K", "4i", 0, 0, 0.3098], ["Ni", "2b", 0, 0.5, 0.5], ["S", "4g", 0, 0.2054, 0]], "relaxed_in": "r²SCAN", "starting_structure": "a calculated one from the Alexandria database"}, "ground_state": {"method": "r²SCAN", "program": "dft", "energy_above_hull_meV_per_atom": 0, "band_gap_eV": 0.95, "magnetic_order": "none"}, "notes_on_the_results": {"notes": ["Spin–orbit coupling doesn't change the gap in r²SCAN on this structure, and so is taken not to change HSE06's."]}, "run_times": {"this_property": ["HSE06 single point with band energies (5 atoms, 135 k-points, bands at 7 k-points): 15 s on 16 vCPUs (Intel Xeon).", "r²SCAN+SOC single point with band energies (5 atoms, 135 k-points, with a search for the band edges over many further k-points): 10 s on 16 vCPUs (Intel Xeon).", "Together these used 6.7 vCPU-minutes.", "Of these, the runs added for a study of the band edges with spin–orbit coupling (methods run: r²SCAN+SOC) used 2.7 vCPU-minutes.", "A calculation may also rest on runs that weren't added for it."]}}